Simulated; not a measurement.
{"formula": "NaYbS2", "space_group": "R-3m", "property": "electric field gradients and quadrupole couplings", "method": {"name": "r²SCAN", "program": "dft", "known_error": "In our tests on 74 crystals, none a known magnet or with a U, 83 quadrupole couplings lay typically 10% from the measured ones, but small ones can be far off, and in four salts with nearly degenerate d orbitals Fe's Mössbauer splittings were mostly 1.6 to 3 times too large."}, "notes": ["The gradients are for atoms at rest. Vzz is the tensor's principal value of largest size. A coupling is the size of eQVzz/h, for the isotope's tabulated quadrupole moment Q (Stone, IAEA, INDC(NDS)-0833, 2021).", "Spin–orbit coupling is left out, which can move the gradients at and beside Yb. In our tests it moved some heavy elements' by next to nothing, and Bi's in Bi₂Se₃ by over half.", "The gradients are those of the magnetic state, whose order, uneven filling of the orbitals or slight distortion can give a site a gradient or an asymmetry that the structure's symmetry forbids. Where it makes a site's atoms differ, the largest is given. An NQR line leaves out the hyperfine field of that order, which would split it.", "The remaining notes are on the crystal's structure and ground state.", "r²SCAN binds trivalent Yb too weakly, by about 0.6 eV for each Yb atom beyond its usual error, and divalent YbCl₂ by 0.4, in our tests against measurement. It also puts Yb's filled 4f levels too high, which narrows the gap of a compound of divalent Yb or closes it.", "r²SCAN can give a metal moments that are too large, or that the real one lacks, and can choose the wrong order."], "caution": "Some of these results are doubtful; see the notes after them.", "values": {"sites": {"Na": {"Vzz_1e21_V_per_m2": -0.17, "asymmetry": 0.0, "Vzz_axis": "along c", "isotope": "23Na", "quadrupole_coupling_size_MHz": 0.422, "highest_NQR_line_MHz": 0.211}, "Yb": {"Vzz_1e21_V_per_m2": null}, "S": {"Vzz_1e21_V_per_m2": 1.74, "asymmetry": 0.07, "isotope": "33S", "quadrupole_coupling_size_MHz": 2.91, "highest_NQR_line_MHz": 1.46}}}, "structure": {"cell": {"a": 3.95, "c": 19.53}, "sites": [["Na", "3a", 0, 0, 0], ["Yb", "3b", 0, 0, 0.5], ["S", "6c", 0, 0, 0.2415]], "relaxed_in": "r²SCAN", "starting_structure": "a measured one from the Crystallography Open Database"}, "ground_state": {"method": "r²SCAN", "program": "dft", "energy_above_hull_meV_per_atom": 0, "magnetic_order": "antiferromagnetic"}, "notes_on_the_results": {"notes": ["In 10²¹ V/m², Vzz comes out as +1.69 (asymmetry 0.17) at Yb. That isn't given as a value, since the f shell may be partly filled, and this calculation can't be relied on for which of its orbitals are filled.", "At S, a coarser mesh of k-points may change the gradient by up to a quarter, or by 0.04 × 10²¹ V/m² where it is small.", "The remaining notes are on the crystal's structure and ground state.", "Learned potentials relaxed some other structures of this formula and put them higher, and DFT didn't calculate them, so one may still be lower.", "With an open 4f shell on Yb, the crystal may really have a gap: in our tests r²SCAN left none in NaYbS₂, to which HSE06 gave 2.2 eV."]}, "run_times": {"this_property": ["r²SCAN single point with electric field gradients, 2 runs (16 atoms, spin-polarised): 51 s (280 k-points) and 68 s (504 k-points) on 16 vCPUs (AMD EPYC)."]}}